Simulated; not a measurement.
{"formula": "EuCO3", "space_group": "Pnma", "property": "magnetic ordering temperature, exchange couplings and magnons", "method": {"name": "r²SCAN+U (U = 5.4 eV on Eu) linear response, with a classical Monte Carlo", "program": "The DFT code and UppASD 6.0.2", "known_error": "It gave 0.5 to 2.9 times the measured one, and came within a quarter for none."}, "notes": ["The spins are turned slightly, with all the electrons free to relax, and the energy is mapped on E = −Σ J e·e over pairs of unit vectors, so a positive J favours parallel spins.", "The Curie–Weiss temperature is much rougher than an ordering temperature, and can have the wrong sign where couplings compete.", "A coupling's neighbours are the number of such pairs that an atom of its first site has, on average.", "With the same couplings, quantum spins S would have mean-field and Curie–Weiss temperatures (S + 1)/S times as large as these classical ones.", "The model leaves out the spins' dipolar energy, which matters where they order at a few kelvin.", "With a U the couplings and magnons may still be too strong. Classical spins order too low, which can hide that in the temperature.", "The remaining notes are on the crystal's structure and ground state.", "r²SCAN can make the volume of a compound of divalent Eu 5% too small.", "Going by its formulas, the lowest mixture of competing phases holds more trivalent Eu than the crystal does. r²SCAN binds that ion too weakly, and so puts the crystal too low against that mixture, by up to about 120 meV per atom.", "r²SCAN puts europium's filled 4f states too high, so the real gap may be much wider than r²SCAN's.", "r²SCAN can choose the wrong magnetic order, or give one to a crystal that really has none."], "caution": "The crystal's structure or ground state is in some doubt; see the notes after the results.", "structure": {"cell": {"a": 5.95, "b": 5.102, "c": 8.443}, "sites": [["Eu", "4c", 0.2448, 0.25, 0.0842], ["C", "4c", 0.0863, 0.25, 0.7426], ["O", "4c", 0.0955, 0.25, 0.5903], ["O", "8d", 0.0872, 0.0314, 0.8192]], "relaxed_in": "r²SCAN", "starting_structure": "a calculated one from the Materials Project"}, "values": {"curie_temperature_K": 3.0, "mean_field_temperature_K": 4.1, "curie_weiss_temperature_K": 4.1, "model_keeps_the_order": true, "magnon_bandwidth_meV": 0.49, "spin_wave_stiffness_meV_Å2": 0.92, "exchange_stiffness_pJ_per_m": 0.04, "mean_spins_with_what_they_induce_μB": {"Eu": 7.0}, "chief_couplings": [{"pair": "Eu–Eu", "distance_Å": 4.09, "neighbours": 2, "J_meV": 0.28}, {"pair": "Eu–Eu", "distance_Å": 4.13, "neighbours": 2, "J_meV": 0.07}, {"pair": "Eu–Eu", "distance_Å": 4.93, "neighbours": 4, "J_meV": 0.05}, {"pair": "Eu–Eu", "distance_Å": 5.1, "neighbours": 2, "J_meV": 0.02}, {"pair": "Eu–Eu", "distance_Å": 6.38, "neighbours": 2, "J_meV": 0.01}, {"pair": "Eu–Eu", "distance_Å": 6.54, "neighbours": 4, "J_meV": 0.01}]}, "ground_state": {"method": "r²SCAN", "program": "dft", "energy_above_hull_meV_per_atom": 0, "magnetic_order": "ferromagnetic"}, "notes_on_the_results": {"notes": ["Europium's couplings are weak, so they can be sensitive to the PAW data, to the U, and to the orbitals on which that acts, which here are orthogonalised pseudo-atomic ones.", "In this calculation it is an insulator.", "All of one atom's couplings add up to: Eu +1.05 meV. The model fades them out between 7 and 14 Å, and each sum is of the faded ones, though the chief couplings are given whole.", "In the model this order is stable against every small turn, so no spiral, canting or other order lies lower.", "The magnons are from linear spin-wave theory without anisotropy. Their stiffness is the geometric mean of three principal values that run from 0.71 to 1.1 meV Å².", "The response is on a k-mesh of 90 points, with a smearing of 0.05 eV.", "The remaining notes are on the crystal's structure and ground state.", "Learned potentials relaxed some other structures of this formula and put them higher, and DFT didn't calculate them, so one may still be lower."]}, "run_times": {"this_property": ["r²SCAN+U single point (20 atoms, 72 k-points, spin-polarised, light settings): 25 s on 4 vCPUs (AMD EPYC).", "r²SCAN+U single point with exchange couplings (20 atoms, 90 k-points, spin-polarised): 4.6 min on 8 vCPUs (Intel Xeon).", "UppASD, classical Heisenberg Monte Carlo temperature scan with the model's ground state and spin waves (4 spins and 344 couplings per cell, supercells of some thousands of spins): 97 s on 2 vCPUs (AMD EPYC).", "Together these used 42 vCPU-minutes."]}}